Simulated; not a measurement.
{"film": "amorphous In–Ga oxide (In:Ga = 2:1)", "defect": "one added H", "series": "Added H atoms in amorphous In–Ga oxide (In:Ga = 2:1), from site to site", "method": "Plane-wave PAW DFT in our DFT code, at the one k-point (¼, ¼, ¼) and at the film's own fixed lattice. r²SCAN found the structures, with the middle of a smooth cutoff at 330 eV in the searches and then at 540 eV. HSE06, DD-PBE0 and HISS are single points at those structures, at 510 eV. DD-PBE0 has 1/ε∞ = 0.259 of exact exchange, by the film's calculated ε∞, and HISS is a double range-separated hybrid. An even number of electrons was relaxed without spin, and then tested for a lower magnetic state in r²SCAN, but in the hybrids only at saddles with a narrow gap. \"HSE06, relaxed\" is no single point, but has each structure converged again in HSE06. At each charge DFT relaxed starting structures about the site, and for a full shell that stayed there a learned potential proposed more. The lowest form at the site was taken, which needn't be the lowest in the cell. Where hops were searched, it then settled, step by step, into any lower minimum that it reaches with its electrons kept, either over less than 0.2 eV or, if that minimum is no hop away, by a way no higher than its lowest hop. Values are for the settled form unless they say otherwise. H was searched throughout one sphere, of radius 3.5 Å about an O, so its forms lie at different places. At +1 it's a hydroxyl. At −1 it was searched as H⁻ on metal, and separately as a hydroxyl beside two electrons that metals trap within 4.2 Å of the H, and a level takes the lower of those in each method unless it says otherwise. That second search mostly began by drawing two metals together as the O between them made way. It had no learned potential, hops or settling, so how fast its form arises is unknown, and charge 0 wasn't started from it. A formation energy has the Fermi level at the conduction edge, counts O from ½O₂ and H from ½H₂ at rest, and has Kumagai and Oba's correction for a charge's images. A level (q/q′) is the Fermi level at which those charges tie. Levels are counted from the same method's conduction edge in the perfect cell, with its atoms at rest, so a negative one is in the gap and a positive one in the band. That edge is at Γ, from a 2×2×2 mesh. Electrons that spread over more than a quarter of the atoms are the band's, and give no value. Atoms' shares and charges, lengths and harmonic wavenumbers are r²SCAN's. A free energy adds the ideal gas and three modes for each atom that comes or goes, and no other change in the film's vibrations or edges. To see whether the glass itself had relaxed, each full shell's form was undone, with any missing O put back in the best of up to 25 holes. A form one hop away wasn't, and may include such a gain. It's the end of one of the lowest few hops, and others may end lower. In, Ga and Zn count as bonded to O within 2.65, 2.35 and 2.5 Å, and to H within 2.45, 2.2 and 2.25. A bond to O is broken or made if it passes that by 0.15 Å on both sides. Coordinates are in Å from the O, the vacant site, the H or the middle of two H.", "film's_making": "The film is modelled by 8 cubic, periodic and stoichiometric cells of 180 atoms, with no surface and no hydrogen of their own. A learned potential cooled each from a melt, at 10 K/ps from 1,900 to 700 K, at no pressure. r²SCAN relaxed the cells to zero pressure, though a cube keeps a shear stress of about 1 GPa, and aged them: it put a vacancy (neutral, and +2) or a proton at each O, or a hydride beside each metal atom, relaxed, undid that and relaxed again, and kept any form that was over 0.04 eV lower with no O–O or metal–metal bond. A wider search can still find lower ones. A sputtered or ALD film isn't made so, and its structure may differ.", "known_errors": "At 34 sites r²SCAN's search was repeated with twice the effort and another seed. Of their 60 forms, 49 kept their energy within 0.05 eV. Seven came out lower, by up to 0.4 eV (about 30% of r²SCAN's gap), and four higher, by up to 0.75. Forms in five compositions were relaxed again in cells eight times as large, in r²SCAN at the lower cutoff and with no new search. Some bare vacancies then gave their electrons to the band, and fell by 0.4 to 1.5 eV (30% of r²SCAN's gap or more), so the small cell can hold forms that a film wouldn't. They were all three neutral ones whose filled level lay within 0.3 eV of the conduction edge, three of 13 from there to 0.7, and seven of nine at +1 within 0.6, but none of 13 deeper forms. With electrons kept at the defect, 39 levels moved by 0.05 eV (root mean square; 4% of that gap), and 81 formation energies by 0.06, but 20 others, in which more than five atoms move over 0.5 Å, by 0.18 (15%). At the same structures, 16 r²SCAN levels differed in VASP by 0.04 eV, and 40 formation energies by 0.07 (root mean squares; 3 and 5% of the gap). From each method's conduction edge, 29 levels lay on average 0.57 eV higher in r²SCAN than in the RPA with G₀W₀'s edge, and 0.40 higher in HSE06 (19 and 14% of G₀W₀'s gap). DD-PBE0's and HISS's differed from the RPA's by 2 and 5% of it (root mean squares), though their gaps are 17% wider. Those tests were made before the hydroxyl was searched at −1. With about twice the starts its energy stayed within 0.05 eV at 17 of 24 sites, fell at six, by up to 0.3 eV (about 25% of r²SCAN's gap), and rose at one, by 0.4. A site then also starts from the whole cell's other minima, which lowered about one in eight, by a median of 0.3 eV and up to 1.2. Others may be missed by as much. In cells eight times as large, 20 forms with two electrons trapped beside one H were relaxed again too. Five of the nine whose filled level lay over r²SCAN's conduction edge or within 0.3 eV of it gave them to the band, but none of 11 deeper ones. With their electrons kept, their levels moved by 0.05 eV (root mean square; 3% of r²SCAN's gap). With the hydroxyl, 13 r²SCAN levels differed in VASP by 0.02 eV (2% of the gap), and 11 lay on average 0.57 eV over the RPA's, HSE06's 0.36 over, DD-PBE0's 0.04 under and HISS's 0.06 over (19, 12, 1 and 2% of G₀W₀'s gap). The correction for images puts its whole charge at the H, which by a model of two point charges lowers its level by about 0.02 eV.", "lab_check": "We found no measured thermodynamic level or formation energy of this defect in an amorphous film, so those and their trends with composition are unchecked. r²SCAN and HSE06 make H a shallow donor in crystalline ZnO, In₂O₃ and β-Ga₂O₃, as H or muonium is observed to be, while DD-PBE0 and HISS put its (+1/−1) level 0.3 eV under β-Ga₂O₃'s conduction edge. In dense amorphous InGaZnO₄ each method makes the lowest H⁺ stabler than the lowest H⁻ up to the conduction edge, in all eight cells, and in HSE06 no neutral atom was stable at any of 58 sites, as measured carriers and muons imply. A hydroxyl beside two trapped electrons, which was searched after that check, is stabler than the cell's lowest H⁺ at the edge in one of them in DD-PBE0 and HISS, and in none in r²SCAN or HSE06. With no bar set, H⁻'s filled level there (at the 50 or so sites where it stood out from the valence band) was on average 27% shallower in HSE06 than a measured state that grows with H but may be OH's, and 3 to 6% deeper in HISS and DD-PBE0. Five of hydrogen's harmonic wavenumbers in crystalline ZnO and In₂O₃ were 5.3% from measured ones in r²SCAN (root mean square, with the stretches' anharmonicity taken out), which just misses our bar of 5%. HSE06's gap of amorphous InGaZnO₄ is 21% under measured ones, and DD-PBE0's and HISS's are 8 to 9% over.", "cell": {"atoms": "In48 Ga24 O108", "side_Å": 13.19, "film's_density_g/cm³": 6.44}, "site": "cell 4, site 80, an O that was chosen at random, apart from its cell's others", "cell's_gap_eV": {"r²SCAN": 1.5, "HSE06": 2.51, "DD-PBE0": 3.29, "HISS": 3.47, "HSE06, relaxed": 2.59}, "calculated_static_permittivity_in_the_correction": 14.8, "charges": [{"charge": "+1", "starting_structures": "55, of which 9 went to another place or bonding", "hydrogen_is": "a hydroxyl", "hydrogen": [{"nearest_O_Å": 0.971, "next_O_Å": 2.42, "between_those_O_Å": 2.76, "nearest_O's_metals": "In at 2.22 Å (5 O), Ga at 2.22 Å (6 O), In at 2.43 Å (6 O)", "Bader_charge_e": 0.57}], "from_the_chosen_site_Å": 2.64, "film's_change": {"furthest_move": "O by 0.27 Å"}, "atoms_within_3.5_Å_xyz": "H 0.00 0.00 0.00; O 0.60 -0.65 -0.40; O -0.13 -0.86 2.25; O -0.81 1.87 1.57; In 1.81 0.57 -1.81; Ga 1.37 -1.81 1.33; In -1.06 -2.34 -0.93; In 0.91 1.02 2.39; O -2.62 -1.30 0.17; O -0.01 1.18 -2.71; O 2.05 2.04 0.80; O 2.57 -0.34 1.83; O 0.14 -3.19 0.65; O -1.96 -1.26 -2.49", "H's_wavenumbers_cm⁻¹": [3664, 856, 778], "formation_energy_eV": {"r²SCAN": -1.03, "HSE06": -0.92, "DD-PBE0": -0.59, "HISS": -0.62, "HSE06, relaxed": -0.87}, "of_which_the_images'_correction_in_r²SCAN_eV": 0.09, "to_add_for_a_free_energy_eV": {"for its H, against 0.05 bar of H₂": {"100 °C": 0.44}}}, {"charge": "0", "searched_without": "any start from the hydroxyl beside trapped electrons, which with one electron may be a form too, and the lowest", "starting_structures": "2, of which 2 gave electrons to the conduction band", "no_form": "r²SCAN found none here, and the hybrids weren't tried."}, {"charge": "−1", "searched_as": "H⁻ on metal", "starting_structures": "45, of which 6 went to another place or bonding and 11 gave electrons to the conduction band", "hydrogen_is": "H on metal", "hydrogen": [{"nearest_O_Å": 2.508, "its_metals": "In at 1.79 Å (4 O), In at 2.27 Å (6 O)", "Bader_charge_e": -0.42}], "from_the_chosen_site_Å": 3.17, "film's_change": {"furthest_move": "In by 0.55 Å", "move_over_0.5_Å": "1 In", "bonds_broken": "1 In–O"}, "atoms_within_3.5_Å_xyz": "H 0.00 0.00 0.00; In -1.58 -0.27 0.81; In -0.13 1.85 -1.30; O 1.86 0.36 -1.64; O -1.73 1.84 0.18; Ga 0.62 -0.83 -2.32; O -0.19 -2.19 -1.37; O -0.96 -2.35 1.41; O 1.21 2.64 0.14; O -0.79 0.24 -2.82; O 2.45 -1.76 0.68; In 0.73 -3.06 0.29; O 0.88 1.09 2.86; O -3.29 -0.30 -0.37; O -1.90 -0.09 2.87; Ga 0.96 2.69 1.95", "H's_wavenumbers_cm⁻¹": [1571, 829, 556], "highest_filled_Kohn–Sham_level_with_over_8%_on_H,_where_near_or_over_the_valence_edge_eV": {"r²SCAN": -0.98, "HSE06": -1.79, "DD-PBE0": -2.55, "HISS": -2.59, "HSE06, relaxed": -1.92}, "formation_energy_eV": {"r²SCAN": 1.48, "HSE06": 1.24, "DD-PBE0": 0.89, "HISS": 0.72, "HSE06, relaxed": 1.19}, "of_which_the_images'_correction_in_r²SCAN_eV": 0.1, "to_add_for_a_free_energy_eV": {"for its H, against 0.05 bar of H₂": {"100 °C": 0.3, "250 °C": 0.42}}}, {"charge": "−1", "searched_as": "a hydroxyl beside two trapped electrons", "starting_structures": "101, of which 60 gave electrons to the conduction band, 8 went to another place or bonding and 4 trapped their charge elsewhere in the film", "hydrogen_is": "a hydroxyl", "hydrogen": [{"nearest_O_Å": 0.984, "next_O_Å": 1.98, "between_those_O_Å": 2.96, "nearest_O's_metals": "Ga at 1.93 Å (5 O), In at 2.34 Å (6 O), In at 2.40 Å (5 O)", "Bader_charge_e": 0.6}], "trapped_electrons": {"of_the_highest_filled_level": "In with 3 O has 33% (and gains 0.80 e)"}, "from_the_chosen_site_Å": 2.43, "film's_change": {"furthest_move": "In by 0.91 Å", "move_over_0.5_Å": "2 In and 1 O", "bonds_broken": "4 In–O", "bonds_made": "2 In–O"}, "atoms_within_3.5_Å_xyz": "H 0.00 0.00 0.00; O 0.89 -0.23 -0.36; O -1.64 0.67 0.89; Ga 1.98 -0.75 1.14; In -0.05 2.43 0.71; O -1.42 -0.49 -2.24; In 0.30 -1.61 -2.16; In -2.80 -0.32 -0.65; In 1.95 1.30 -1.88; O 1.07 -2.60 1.10; O 0.03 2.14 -2.20; O 1.06 -0.56 2.86; O -2.49 -2.24 0.54; O 2.89 0.86 1.62; In -0.88 0.50 3.30", "H's_wavenumbers_cm⁻¹": [3366, 1031, 854], "trapped_electrons'_Kohn–Sham_level_eV": {"r²SCAN": 0.28, "HSE06": -0.01, "DD-PBE0": -0.65, "HISS": -0.23}, "formation_energy_eV": {"r²SCAN": 0.95, "HSE06": 0.78, "DD-PBE0": 0.48, "HISS": 0.63}, "of_which_the_images'_correction_in_r²SCAN_eV": 0.08, "to_add_for_a_free_energy_eV": {"for its H, against 0.05 bar of H₂": {"100 °C": 0.44}}, "relaxed_at_+1,_in_r²SCAN_at_the_lower_cutoff": {"over_the_form_given_at_+1_eV": 0.82, "film's_furthest_atom_from_its_first_place_Å": 1.29}}], "level_(+1/−1)_from_the_conduction_edge_eV": {"r²SCAN": 0.99, "HSE06": 0.85, "DD-PBE0": 0.54, "HISS": 0.62}, "that_level_with_each_form_at_−1_eV": {"searched as H⁻ on metal": {"r²SCAN": 1.25, "HSE06": 1.08, "DD-PBE0": 0.74, "HISS": 0.67, "HSE06, relaxed": 1.03}, "searched as a hydroxyl beside two trapped electrons": {"r²SCAN": 0.99, "HSE06": 0.85, "DD-PBE0": 0.54, "HISS": 0.62}}, "stable_charge_at_the_conduction_edge,_before_any_hop": {"r²SCAN": "+1", "HSE06": "+1", "DD-PBE0": "+1", "HISS": "+1"}, "those_methods_agree_on_it": true, "repeats": [{"method": "Exact exchange with RPA correlation in our DFT code, on r²SCAN's orbitals, with a screening cutoff of 200 eV and at the same k-point and structures. The program warns of so coarse a mesh, but in one InGaZnO₄ cell a 2×2×2 one moved a level and two barriers by under 0.01 eV (about 1% of a barrier). The gap and the edge are G₀W₀'s, on r²SCAN, with a 2×2×2 mesh and a screening cutoff of 100 eV, and the images' correction is r²SCAN's.", "cell's_gap_eV": 2.8, "level_(+1/−1)_with_the_first_form_at_−1,_from_the_conduction_edge_eV": 0.67}], "notes": ["In the second form at −1, in r²SCAN, HSE06 and HISS, the highest filled level lies over the conduction edge or within 0.3 eV of it, so in a larger cell the band may take its electrons.", "In the second form at −1, relaxing in HSE06 led to another structure, with a move of 0.6 Å, so that has no value."], "note_on_the_runs": "A run of rough relaxations has up to four, with the time of all and the steps of the longest.", "run_times": ["rough r²SCAN relaxations of a search, in our DFT code, 30 runs (180 to 181 atoms): 65 to 716 s each on 8 vCPUs (AMD EPYC, Intel Xeon).", "relaxations with a learned potential, and not DFT, 2 runs (181 atoms): 8 to 11 s each on one shared H100.", "r²SCAN relaxation and single point, in our DFT code, 3 runs (181 atoms): 221 to 340 s each on 8 vCPUs (AMD EPYC).", "single points in HSE06, DD-PBE0, HISS, with the search for lower states, in our DFT code, 3 runs (180 to 181 atoms): 43 to 53 s each on one H200.", "HSE06 relaxation and single point, in our DFT code, 3 runs (180 to 181 atoms): 21 to 27 s each on one H200.", "r²SCAN force constants by finite differences, in our DFT code, 3 runs (181 atoms): 198 to 453 s each on 8 vCPUs (AMD EPYC).", "the molecule H₂ in each method, in our DFT code (2 atoms): 61 s on one H200.", "rough r²SCAN relaxations of a search, in our DFT code, 28 runs (180 to 181 atoms): 155 to 2,681 s each on 4 vCPUs (AMD EPYC, Intel Xeon).", "single points in HSE06, DD-PBE0, HISS, with the search for lower states, in our DFT code (181 atoms): 44 s on one H100.", "HSE06 relaxation and single point, in our DFT code (181 atoms): 29 s on one H100.", "single point with r²SCAN, then GW, in our DFT code (180 atoms): 40 s on one H200.", "single point with r²SCAN, then the RPA, in our DFT code, 2 runs (181 atoms): 98 to 99 s each on one H200.", "rough r²SCAN relaxations of a search, in our DFT code (180 atoms): 8 s on one H200.", "r²SCAN relaxation and single point, in our DFT code (180 atoms): 13 s on one H200.", "single points in r²SCAN, HSE06, DD-PBE0, HISS, with the search for lower states, in our DFT code (180 atoms): 131 s on one H200.", "single points in HSE06, with the search for lower states, in our DFT code (180 atoms): 43 s on one H200."]}